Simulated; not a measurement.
{"formula": "Ba3SrCa5", "space_group": "P6_3/mcm", "property": "orbital make-up of the electronic states", "method": {"name": "r²SCAN, with Löwdin's projections of the states", "program": "our DFT code", "known_error": "In our tests on 61 crystals, our DFT code and VASP agreed within 0.05 eV on a centre and 1 point on a share nine times in ten, but another choice of orbitals often changes a share by 10 to 60% of itself, and typically moves a centre by 0.1 eV, or by 0.3 for an early metal's d and 0.7 for a metal's p."}, "notes": ["Our DFT code projects the states on free atoms' orbitals, made orthogonal by Löwdin's method, and our own script averages over energy, so counts and shares are approximate.", "A shell's centre is the mean energy of the middle 80% of its filled states, over all its element's atoms, and its marks are the means around their 10% and 90% points. Its count includes its share of the bonds, so a formally empty shell has one too.", "Energies are from the Fermi level, and states are counted down to −17 eV. A shell may have gaps between its marks, so its centre is a mean and needn't be a level. Weight in a distant band can pull a mark far out, and the centre too.", "Densities of states are of both spins, and are converged to about 5%, except beside narrow peaks and in dips. Those at the Fermi level are averaged over about 0.1 eV, so beside a steep edge they take in its tail.", "The rest of the states lies in shells that aren't named, such as most elements' outer s, or in no orbital, as between the atoms. Most metals' empty p shells aren't projected on, so their neighbours' counts and shares take in part of that weight.", "The empty d shells of Ba, Sr and Ca are projected on for the shares, and not for the counts.", "The d shells of Ba, Sr and Ca are wide enough to take in part of the neighbours' states, so their weight at the Fermi level can be too high.", "These states are calculated without spin–orbit coupling, which would split Ba 5p."], "caution": "The crystal's structure or ground state is in some doubt; see the notes after the results.", "structure": {"cell": {"a": 11.595, "c": 7.942}, "sites": [["Ba", "6g", 0.3408, 0, 0.25], ["Sr", "2b", 0, 0, 0], ["Ca", "4d", "1/3", "2/3", 0], ["Ca", "6g", 0.6672, 0, 0.25]], "relaxed_in": "r²SCAN", "starting_structure": "a calculated one from the Alexandria database"}, "values": {"filled_shells": {"Ba 5p": {"electrons_per_atom": 6.0, "centre_eV": -14.47, "lower_mark_eV": -14.5, "upper_mark_eV": -14.4}}, "states_at_the_fermi_level_per_eV_per_atom": 0.8, "mean_states_per_eV_per_atom_in_ranges_from_the_fermi_level": {"−1.5 to 0 eV": 0.9, "−0.3 to 0 eV": 0.92, "0 to 0.3 eV": 0.83, "0 to 1.5 eV": 1.46}, "shares_at_the_fermi_level_percent": {"Ba 5d": 37, "Ca 3d": 28, "Sr 4d": 8, "the rest": 27}, "states_at_the_fermi_level_per_eV_per_atom_of_its_element": {"Ba 5d": 0.89, "Sr 4d": 0.59, "Ca 3d": 0.4}}, "ground_state": {"method": "r²SCAN", "program": "our DFT code", "energy_above_hull_meV_per_atom": 48, "magnetic_order": "ferrimagnetic"}, "notes_on_the_results": {"notes": ["Within 1.5 eV of the Fermi level the density of states, per eV and atom and averaged over about 0.1 eV, is highest (1.97) at +1.10 eV. Within 1.5 eV of the Fermi level it is lowest (0.63) at the lower end of that range.", "The remaining notes are on the crystal's structure and ground state.", "DFT often gives a metal weak moments that the real one lacks, so this one's may not be real.", "In its magnetic order, a distortion shifts atoms by up to 0.02 Å, which is averaged out in the structure that is given."]}, "run_times": {"this_property": ["Our DFT code, r²SCAN single point with density of states, with its SCF unconverged, 2 runs (36 atoms, 45 k-points, 216-point k-mesh for the density of states, spin-polarised): 14 min each on 16 vCPUs.", "Our DFT code, r²SCAN single point with density of states, 2 runs (36 atoms, 45 k-points, 216-point k-mesh for the density of states, spin-polarised): 29 to 37 min each on 32 vCPUs.", "Together these used 43 vCPU-hours.", "Of these, the runs added for the analysis of the shells (methods run: r²SCAN) used 24 vCPU-hours.", "Of these, the runs added for the analysis of the Fermi level (methods run: r²SCAN) used 19 vCPU-hours.", "A calculation may also rest on runs that weren't added for it."]}}